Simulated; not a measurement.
{"material": "amorphous Nb₀.₉Y₀.₁O₂.₄ on InAs", "family": "amorphous insulators on silicon, germanium and other cubic channels", "design": {"channel": "InAs", "host": "Nb", "guest": "Y", "share": 0.1, "nitrogen": 0}, "what": "one cell of amorphous Nb₀.₉Y₀.₁O₂.₄", "formula": "Nb27Y3O72", "method": "Quenched from the melt with the learned potential PET-MAD, which also gave the vibrations, and relaxed with its cell in r²SCAN (our DFT code). The gap with vibrations is from one snapshot, so its difference from the gap at rest is noisy. A gap is at Γ. It passes over one filled level for every 20 anions, and up to as many empty ones that are spread over fewer than ten atoms. The number of empty levels that are passed over is 0 in r²SCAN, 0 in HSE06, and in dielectric-dependent PBE0 0 at rest and 1 in the snapshot. So those four gaps may not all end on the same level. With no empty level passed over in each, and the same filled ones, the gaps would be 3.46, 4.47, 5.23 and 4.90 eV. Our DFT code is version 0.2.0, and VASP is version 6.6.1, in our patched build r10. PET-MAD gives forces in two ways, as the gradient of its energy and by a quicker direct prediction, which needn't agree with it. This cell was quenched with the gradient, and the glasses in the method's own check against measurements with the direct forces. The optical permittivity is from r²SCAN in VASP.", "check_against_measurements": {"summary": "This method failed its check, against internal photoemission from one group on 12 channels and photoemission from seven groups on silicon. Between channels, a change in the insulator's conduction edge over the channel's valence edge was 0.68 eV off (root mean square), where 0.5 was allowed and predicting no change gives 0.70. A change of insulator was 0.69 eV off for electrons, against 0.64, and 0.87 for holes, against 0.92. Without silica, both were about twice as far off as predicting no change. Against internal photoemission, the conduction edges of insulators other than silica lay 0.5 eV too low on silicon, on average, and 0.5 eV too high on germanium. Barriers for holes were 0.7 eV too high on average, and Al₂O₃'s and HfO₂'s on silicon 0.9 to 2.3 eV too high. Nine of the alloy channels weren't compared, SiGe among them. The channel's gap, which the barrier for electrons subtracts, is unchecked, as are the density, the permittivity and the bonds.", "properties": {}}, "caveats": ["By our own rule, a cell is partly crystallised if its cations' strongest Bragg peak is over half a perfect crystal's. Glassy ones have 0.15 to 0.4 of it, and some lie between.", "The hybrid's gaps of these glasses can miss those of real films by about 2 eV either way. Silica's is 9.9 eV against a measured 8.9 (Afanas'ev and Stesmans, 2000)."], "quench_ps": 14.4, "partly_crystallised": false, "density_g_cm3": 3.925, "optical_permittivity_zz": 4.006, "gap_ev": {"r2scan": 3.465, "hse06": 4.475, "dielectric_dependent_pbe0": 5.234, "dielectric_dependent_pbe0_with_vibrations": 5.011}, "cations": {"Nb": {"anions_around": 5.222, "median_bond_angstrom": 1.94}, "Y": {"anions_around": 6.0, "median_bond_angstrom": 2.256}}, "largest_force_left_ev_angstrom": 0.063, "structure_from_learned_potential": {"lattice_angstrom": [[11.894, 0.0, 0.0], [0.0, 11.894, 0.0], [0.0, 0.0, 11.894]], "sites_fractional": [["Nb", 0.2845, 0.242, 0.9601], ["O", 0.2677, 0.8527, 0.4611], ["Nb", 0.2453, 0.725, 0.7975], ["O", 0.6783, 0.6622, 0.172], ["Y", 0.3506, 0.0576, 0.1674], ["O", 0.1444, 0.2714, 0.3867], ["O", 0.511, 0.1456, 0.1985], ["Nb", 0.0694, 0.1959, 0.7291], ["O", 0.8901, 0.1362, 0.4696], ["O", 0.5025, 0.4097, 0.5664], ["O", 0.0375, 0.3403, 0.6824], ["Nb", 0.6299, 0.8581, 0.454], ["O", 0.5225, 0.2144, 0.715], ["O", 0.5041, 0.477, 0.3207], ["O", 0.684, 0.5773, 0.4018], ["Nb", 0.6435, 0.4195, 0.9745], ["Y", 0.7855, 0.2809, 0.4037], ["Nb", 0.7662, 0.7089, 0.028], ["Nb", 0.5347, 0.877, 0.8607], ["Nb", 0.0379, 0.666, 0.1922], ["O", 0.3025, 0.6276, 0.8964], ["O", 0.777, 0.5235, 0.0414], ["O", 0.8958, 0.7107, 0.1445], ["O", 0.3318, 0.674, 0.3705], ["O", 0.0046, 0.0419, 0.7223], ["O", 0.6406, 0.7932, 0.7796], ["O", 0.9353, 0.207, 0.8301], ["O", 0.7372, 0.1476, 0.2817], ["O", 0.7096, 0.9385, 0.1725], ["Nb", 0.8563, 0.9722, 0.1058], ["O", 0.3024, 0.5045, 0.1785], ["O", 0.6726, 0.5796, 0.6758], ["Nb", 0.4985, 0.2542, 0.5646], ["Nb", 0.1782, 0.9005, 0.3475], ["O", 0.4948, 0.85, 0.5436], ["O", 0.8261, 0.8544, 0.0009], ["O", 0.3227, 0.7044, 0.6536], ["Nb", 0.3508, 0.5259, 0.3201], ["Nb", 0.9139, 0.0003, 0.4113], ["O", 0.632, 0.2604, 0.9672], ["Nb", 0.3876, 0.7352, 0.5168], ["O", 0.2609, 0.4439, 0.412], ["O", 0.5701, 0.9972, 0.3952], ["Nb", 0.6197, 0.0558, 0.2547], ["O", 0.2657, 0.2138, 0.1075], ["O", 0.7862, 0.3811, 0.8858], ["O", 0.5296, 0.9984, 0.7559], ["O", 0.142, 0.7296, 0.1012], ["O", 0.5608, 0.0036, 0.9598], ["Nb", 0.8132, 0.2218, 0.9178], ["O", 0.4916, 0.6221, 0.5161], ["O", 0.394, 0.8226, 0.8456], ["O", 0.233, 0.9044, 0.1962], ["O", 0.824, 0.1033, 0.0341], ["O", 0.6121, 0.7806, 0.0078], ["Nb", 0.0064, 0.8937, 0.6745], ["O", 0.0784, 0.5553, 0.3079], ["O", 0.2599, 0.0058, 0.0074], ["O", 0.5392, 0.4832, 0.8901], ["Nb", 0.5501, 0.7846, 0.1655], ["Nb", 0.2136, 0.1536, 0.4497], ["O", 0.072, 0.7892, 0.3092], ["O", 0.6128, 0.2136, 0.4782], ["O", 0.1633, 0.8205, 0.899], ["O", 0.3043, 0.3905, 0.9515], ["O", 0.9142, 0.3052, 0.0405], ["O", 0.0199, 0.9527, 0.0554], ["O", 0.4857, 0.9243, 0.1815], ["Nb", 0.6287, 0.5142, 0.541], ["O", 0.7292, 0.4004, 0.5335], ["Nb", 0.7617, 0.7117, 0.7115], ["Nb", 0.0212, 0.5133, 0.7063], ["O", 0.967, 0.8923, 0.5238], ["Nb", 0.6466, 0.5186, 0.2555], ["O", 0.144, 0.8349, 0.6867], ["Nb", 0.0849, 0.4362, 0.4109], ["O", 0.1291, 0.616, 0.75], ["O", 0.0124, 0.5287, 0.0964], ["O", 0.1549, 0.1485, 0.6004], ["Nb", 0.9198, 0.4513, 0.998], ["O", 0.9482, 0.3738, 0.3969], ["O", 0.9975, 0.4673, 0.8624], ["Y", 0.396, 0.5347, 0.022], ["O", 0.0765, 0.5061, 0.5494], ["O", 0.7733, 0.928, 0.4176], ["O", 0.3568, 0.2063, 0.5042], ["O", 0.7196, 0.7762, 0.5716], ["O", 0.8937, 0.5922, 0.6821], ["O", 0.2833, 0.0575, 0.3418], ["O", 0.4395, 0.6881, 0.1384], ["Nb", 0.161, 0.8928, 0.0395], ["O", 0.0912, 0.0239, 0.4082], ["O", 0.8897, 0.8106, 0.7404], ["Nb", 0.5611, 0.1266, 0.8508], ["O", 0.1715, 0.2037, 0.8454], ["O", 0.5658, 0.4666, 0.1076], ["O", 0.9233, 0.9938, 0.2509], ["O", 0.7828, 0.6646, 0.8825], ["O", 0.7373, 0.4006, 0.262], ["O", 0.7198, 0.1315, 0.8235], ["O", 0.5848, 0.7752, 0.3329], ["O", 0.4218, 0.1803, 0.9191]]}, "structure_after_r2scan": {"lattice_angstrom": [[11.654, 0.045, -0.526], [0.045, 12.136, -0.085], [-0.526, -0.085, 11.77]], "sites_fractional": [["Nb", 0.2788, 0.2424, 0.9611], ["O", 0.2684, 0.8609, 0.463], ["Nb", 0.2468, 0.7228, 0.7913], ["O", 0.6763, 0.6617, 0.1682], ["Y", 0.3514, 0.0508, 0.1784], ["O", 0.1454, 0.2735, 0.378], ["O", 0.5267, 0.1377, 0.2106], ["Nb", 0.0524, 0.1997, 0.7149], ["O", 0.9022, 0.1422, 0.5017], ["O", 0.5055, 0.4111, 0.5598], ["O", 0.0137, 0.3424, 0.6717], ["Nb", 0.6285, 0.8541, 0.4528], ["O", 0.5244, 0.2236, 0.7212], ["O", 0.531, 0.4703, 0.3374], ["O", 0.7024, 0.5898, 0.4054], ["Nb", 0.6397, 0.4154, 0.9775], ["Y", 0.7916, 0.2819, 0.422], ["Nb", 0.7634, 0.7075, 0.0271], ["Nb", 0.5331, 0.8832, 0.8479], ["Nb", 0.045, 0.6638, 0.1959], ["O", 0.3129, 0.6285, 0.8919], ["O", 0.7729, 0.5212, 0.0385], ["O", 0.8953, 0.7064, 0.1474], ["O", 0.2977, 0.67, 0.3715], ["O", 0.0139, 0.0393, 0.7256], ["O", 0.6475, 0.8062, 0.7771], ["O", 0.9181, 0.2073, 0.8131], ["O", 0.7663, 0.1262, 0.316], ["O", 0.7156, 0.951, 0.1656], ["Nb", 0.8624, 0.9745, 0.1022], ["O", 0.3292, 0.5087, 0.1996], ["O", 0.661, 0.5992, 0.6598], ["Nb", 0.5054, 0.2599, 0.567], ["Nb", 0.1665, 0.9093, 0.3478], ["O", 0.4982, 0.8324, 0.5417], ["O", 0.8186, 0.8509, 0.0035], ["O", 0.3203, 0.6923, 0.6455], ["Nb", 0.3669, 0.5284, 0.3504], ["Nb", 0.8999, 0.0194, 0.4104], ["O", 0.636, 0.2571, 0.9703], ["Nb", 0.3732, 0.7349, 0.5123], ["O", 0.2712, 0.4399, 0.4205], ["O", 0.5579, 0.9913, 0.3992], ["Nb", 0.6325, 0.043, 0.2708], ["O", 0.262, 0.1972, 0.1033], ["O", 0.7754, 0.3786, 0.8815], ["O", 0.5108, 0.0052, 0.7492], ["O", 0.1477, 0.7239, 0.1067], ["O", 0.5641, 0.0012, 0.9562], ["Nb", 0.8137, 0.2227, 0.9155], ["O", 0.4737, 0.6125, 0.4837], ["O", 0.3898, 0.8241, 0.8324], ["O", 0.2284, 0.9036, 0.205], ["O", 0.8387, 0.1091, 0.0365], ["O", 0.6067, 0.778, 0.0007], ["Nb", 0.0083, 0.8952, 0.6743], ["O", 0.0738, 0.5513, 0.309], ["O", 0.2699, 0.98, 0.0134], ["O", 0.5272, 0.4753, 0.8904], ["Nb", 0.5473, 0.7833, 0.1558], ["Nb", 0.2097, 0.1573, 0.4512], ["O", 0.0703, 0.7889, 0.3104], ["O", 0.6208, 0.2135, 0.4879], ["O", 0.1573, 0.807, 0.894], ["O", 0.2943, 0.3886, 0.9689], ["O", 0.9294, 0.3108, 0.0311], ["O", 0.0215, 0.9458, 0.0497], ["O", 0.4944, 0.9247, 0.1803], ["Nb", 0.6282, 0.5186, 0.5256], ["O", 0.7342, 0.4092, 0.5391], ["Nb", 0.7669, 0.7168, 0.7147], ["Nb", 0.0142, 0.5129, 0.6986], ["O", 0.9505, 0.908, 0.5232], ["Nb", 0.6586, 0.5189, 0.2602], ["O", 0.1501, 0.8366, 0.6763], ["Nb", 0.0912, 0.4339, 0.4122], ["O", 0.1238, 0.6165, 0.7456], ["O", 0.0151, 0.5345, 0.0875], ["O", 0.1518, 0.1631, 0.5995], ["Nb", 0.9178, 0.4541, 0.9865], ["O", 0.9524, 0.3706, 0.402], ["O", 0.9915, 0.471, 0.8534], ["Y", 0.3925, 0.5317, 0.0311], ["O", 0.087, 0.5009, 0.5527], ["O", 0.7621, 0.9297, 0.3995], ["O", 0.3596, 0.2072, 0.5061], ["O", 0.7307, 0.7903, 0.5735], ["O", 0.8862, 0.5966, 0.6688], ["O", 0.2724, 0.06, 0.344], ["O", 0.4259, 0.6994, 0.1239], ["Nb", 0.1619, 0.8781, 0.0378], ["O", 0.0838, 0.03, 0.4171], ["O", 0.9023, 0.8084, 0.7458], ["Nb", 0.5546, 0.1273, 0.8538], ["O", 0.1582, 0.214, 0.8402], ["O", 0.5667, 0.4636, 0.1116], ["O", 0.9357, 0.99, 0.252], ["O", 0.7882, 0.6611, 0.8809], ["O", 0.7502, 0.4019, 0.2708], ["O", 0.7138, 0.1219, 0.8294], ["O", 0.5812, 0.7708, 0.3266], ["O", 0.4161, 0.1822, 0.9192]]}, "run_times": ["r²SCAN and HSE06 on the channel's crystal in our DFT code (8 atoms): 52 s on 16 vCPUs (AMD EPYC).", "melt and quench of the insulator on the channel with PET-MAD, 10 runs (243 atoms): 661 to 1,520 s each on 16 vCPUs (AMD EPYC, Intel Xeon).", "r²SCAN relaxation of the stack in our DFT code, 10 runs (243 atoms): 390 to 899 s each on 16 vCPUs (AMD EPYC, Intel Xeon).", "melt, quench and vibrations of the glass with PET-MAD, on its energy's gradient, 6 runs (102 atoms): 5,546 to 5,752 s each on 4 vCPUs (AMD EPYC).", "r²SCAN relaxation of the glass in our DFT code, 6 runs (102 atoms): 183 to 516 s each on 16 vCPUs (AMD EPYC).", "levels of the glass in our DFT code, once with HSE06 and twice with dielectric-dependent PBE0, 6 runs (102 atoms): 300 to 372 s each on 16 vCPUs (AMD EPYC, Intel Xeon)."]}